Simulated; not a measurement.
{"formula": "Sc(HCO2)3", "space_group": "R-3c", "property": "band gap under pressure", "method": {"name": "r²SCAN+rVV10, from cells of slightly less and more volume with the shape and atoms relaxed, at 0 K", "program": "dft", "known_error": "In our tests of r²SCAN on nine mostly stiff crystals without moments, the gap's dE/d ln V was on average 1.0 eV from the measured one and its dE/dP 7 meV per GPa, though a soft crystal's error per GPa can be many times that."}, "notes": ["Its molecules, chains or layers are only weakly bound to one another, so the modulus, and any slope per GPa, is rough.", "The remaining notes are on the crystal's structure and ground state.", "The gap in r²SCAN+rVV10 is typically 20 to 30% too narrow, by our tests."], "values": {"gap_slope_with_pressure_meV_per_GPa": -60.2, "gap_slope_with_log_volume_eV": 1.23, "least_direct_gap_slope_with_log_volume_eV": 1.01, "hydrostatic_bulk_modulus_GPa": 20.4}, "structure": {"cell": {"a": 10.343, "c": 9.05}, "sites": [["Sc", "6b", 0, 0, 0], ["H", "18e", 0.3283, 0, 0.25], ["C", "18e", 0.2223, 0, 0.25], ["O", "36f", 0.0183, 0.1759, 0.372]], "relaxed_in": "r²SCAN+rVV10", "starting_structure": "a measured one from the Crystallography Open Database"}, "ground_state": {"method": "r²SCAN+rVV10", "program": "dft", "energy_above_hull_meV_per_atom": 123, "band_gap_eV": 4.18, "magnetic_order": "none"}, "notes_on_the_results": {"notes": ["With 2% less and more volume (steps of 0.02 in ln V), and the shape and atoms relaxed, the pressure changes by +0.44 and −0.38 GPa, which is a bulk modulus of 20.4 GPa. Each 1% of volume changes a by 0.49% and c by 0.02%.", "The r²SCAN+rVV10 gap changes by −25 meV when squeezed and by +24 meV when stretched, so dE/d ln V is 1.23 eV and dE/dP is −60.2 meV per GPa.", "The least direct gap changes by −20 meV when squeezed and by +20 meV when stretched, so its dE/d ln V is 1.01 eV and its dE/dP is −49.4 meV per GPa.", "The remaining notes are on the crystal's structure and ground state.", "Its volume ends 6% smaller than in the measured structure from which it began. The calculation leaves out thermal and zero-point expansion."]}, "run_times": {"this_property": ["r²SCAN+rVV10 relaxation in a fixed cell, 5 runs (26 atoms, 175 k-points): from 9 s (1 step) to 18 s (6 steps) on 16 vCPUs (AMD EPYC), summing to 64 s.", "r²SCAN+rVV10 single point with band energies, 3 runs (26 atoms, 54 k-points, bands at 26 k-points): 6 to 7 s each on 16 vCPUs (AMD EPYC), summing to 20 s.", "Together these used 22 vCPU-minutes."]}}